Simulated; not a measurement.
{"material": "amorphous Ga₂Ti₂O₇ on GaN", "family": "amorphous insulators on GaN and silicon carbide", "design": {"channel": "GaN", "host": "Ti", "guest": "Ga", "share": 0.5, "nitrogen": 0}, "what": "one cell of amorphous Ga₂Ti₂O₇", "formula": "Ga20Ti20O70", "method": "Quenched from the melt with the learned potential PET-MAD, which also gave the vibrations, and relaxed with its cell in r²SCAN (our DFT code). The gap with vibrations is from one snapshot, so its difference from the gap at rest is noisy. A gap is at Γ. It passes over one filled level for every 20 anions, and up to as many empty ones that are spread over fewer than ten atoms. The optical permittivity is from r²SCAN in VASP.", "check_against_measurements": {"summary": "Barriers for holes were compared with 18 photoemission values from three groups, mostly of simple oxides on GaN. A change of insulator within one group's values was 0.63 eV off, against 1.03 eV for predicting no change, but among the metal oxides alone it was hardly better than predicting no change. Barriers for electrons failed the same check (1.6 eV off, no better than no change), and oxynitrides, the interface's own dipole and the other properties are unchecked.", "properties": {"barrier for holes": {"bar": "missed, with an error in a change of 0.63 eV, where 0.5 was allowed and predicting no change gives 1.03", "least_change_taken_as_resolved": "0.65 eV"}}, "failed": {"barrier for electrons": "an error in a change of 1.63 eV, against a bar of 0.50 and 1.60 for predicting no change"}}, "known_limit": "Against 12 measured cases on GaN and SiC, ten of this method's conduction edges were within about 0.8 eV, as often high as low. MgO's was about 3 eV too low, and that of an oxide of Al and Ti 1.5 eV too high. So a change in the barrier for electrons between insulators was no better than predicting none.", "caveats": ["By our own rule, a cell is partly crystallised if its cations' strongest Bragg peak is over half a perfect crystal's. Glassy ones have 0.15 to 0.4 of it, and some lie between.", "The hybrid's gaps of these glasses can miss those of real films by about 2 eV either way. Silica's is 9.9 eV against a measured 8.9 (Afanas'ev and Stesmans, 2000), and MgO's barriers on GaN are 2.3 eV for holes and 0.1 for electrons, against a measured 1.2 and 2.8 (Supardan and colleagues, 2019)."], "quench_ps": 15.0, "partly_crystallised": false, "density_g_cm3": 3.982, "optical_permittivity_zz": 3.978, "gap_ev": {"r2scan": 3.556, "hse06": 4.823, "dielectric_dependent_pbe0": 5.608, "dielectric_dependent_pbe0_with_vibrations": 5.162}, "cations": {"Ga": {"anions_around": 4.35, "median_bond_angstrom": 1.878}, "Ti": {"anions_around": 5.05, "median_bond_angstrom": 1.895}}, "largest_force_left_ev_angstrom": 0.054, "structure_from_learned_potential": {"lattice_angstrom": [[11.351, 0.0, 0.0], [0.0, 11.351, 0.0], [0.0, 0.0, 11.351]], "sites_fractional": [["O", 0.4555, 0.993, 0.3924], ["Ti", 0.306, 0.212, 0.1941], ["O", 0.4996, 0.2605, 0.8154], ["O", 0.0824, 0.9025, 0.0431], ["O", 0.1112, 0.4304, 0.5751], ["Ti", 0.8574, 0.2093, 0.8943], ["Ti", 0.1656, 0.8488, 0.8813], ["Ti", 0.514, 0.2253, 0.9908], ["Ti", 0.4189, 0.8848, 0.7491], ["O", 0.8236, 0.9001, 0.9341], ["Ga", 0.2446, 0.7231, 0.6], ["O", 0.2025, 0.4388, 0.9505], ["O", 0.8704, 0.898, 0.1726], ["O", 0.5626, 0.5082, 0.764], ["O", 0.3611, 0.0362, 0.7366], ["O", 0.6636, 0.6925, 0.9283], ["Ga", 0.7613, 0.0023, 0.1015], ["O", 0.1804, 0.1713, 0.0614], ["O", 0.3248, 0.2286, 0.3507], ["O", 0.2736, 0.7962, 0.452], ["Ga", 0.1976, 0.0127, 0.0646], ["Ga", 0.5194, 0.2912, 0.4878], ["Ga", 0.3095, 0.7162, 0.1051], ["O", 0.6322, 0.2533, 0.3728], ["O", 0.6442, 0.3465, 0.594], ["O", 0.1077, 0.9882, 0.8263], ["O", 0.7393, 0.7948, 0.4194], ["Ga", 0.3255, 0.4469, 0.0635], ["O", 0.041, 0.838, 0.372], ["O", 0.456, 0.7076, 0.7702], ["Ti", 0.3996, 0.5182, 0.3222], ["Ga", 0.7052, 0.7318, 0.0836], ["O", 0.2518, 0.2307, 0.8222], ["O", 0.2347, 0.5092, 0.3863], ["O", 0.0002, 0.2714, 0.9023], ["Ti", 0.7701, 0.114, 0.3997], ["O", 0.4502, 0.7435, 0.0235], ["Ga", 0.4926, 0.6026, 0.647], ["O", 0.9786, 0.4495, 0.2686], ["O", 0.9966, 0.9293, 0.6113], ["Ga", 0.5358, 0.0307, 0.2523], ["O", 0.4311, 0.425, 0.4788], ["O", 0.2178, 0.6886, 0.9718], ["O", 0.3321, 0.5829, 0.6135], ["Ti", 0.8766, 0.8368, 0.3221], ["Ga", 0.2722, 0.4393, 0.5423], ["Ga", 0.001, 0.3001, 0.5333], ["Ga", 0.1553, 0.2784, 0.9403], ["O", 0.4477, 0.5092, 0.9715], ["O", 0.6196, 0.6493, 0.56], ["O", 0.8653, 0.6952, 0.0693], ["Ti", 0.0055, 0.5541, 0.6212], ["O", 0.5393, 0.9033, 0.8591], ["Ga", 0.0449, 0.9791, 0.4665], ["Ti", 0.3617, 0.1937, 0.7227], ["O", 0.6966, 0.0577, 0.2507], ["O", 0.2539, 0.0429, 0.2185], ["O", 0.442, 0.9156, 0.191], ["O", 0.873, 0.1033, 0.7743], ["O", 0.0575, 0.161, 0.6005], ["O", 0.4883, 0.4196, 0.2443], ["O", 0.2531, 0.8119, 0.7356], ["O", 0.3007, 0.9201, 0.9717], ["Ti", 0.5074, 0.6348, 0.9084], ["Ga", 0.6917, 0.8439, 0.8558], ["O", 0.8496, 0.2485, 0.455], ["O", 0.7324, 0.8377, 0.7039], ["O", 0.4806, 0.1654, 0.581], ["O", 0.256, 0.7992, 0.2375], ["O", 0.377, 0.2901, 0.047], ["Ti", 0.7492, 0.745, 0.5823], ["O", 0.6328, 0.295, 0.0713], ["Ga", 0.1288, 0.4041, 0.3058], ["Ti", 0.651, 0.6413, 0.3642], ["O", 0.7449, 0.3199, 0.8375], ["O", 0.8163, 0.1283, 0.0241], ["Ti", 0.9646, 0.5826, 0.1861], ["O", 0.1069, 0.6632, 0.531], ["O", 0.9003, 0.0129, 0.3915], ["O", 0.2259, 0.3604, 0.1851], ["O", 0.028, 0.7555, 0.8848], ["Ti", 0.0098, 0.0495, 0.7115], ["O", 0.4867, 0.6395, 0.3688], ["O", 0.8853, 0.6847, 0.2936], ["Ga", 0.7682, 0.3885, 0.4919], ["O", 0.6465, 0.8869, 0.0769], ["Ti", 0.3155, 0.9269, 0.3205], ["O", 0.4757, 0.1712, 0.1976], ["O", 0.8745, 0.6539, 0.6009], ["O", 0.8984, 0.422, 0.5856], ["O", 0.5142, 0.0729, 0.9987], ["O", 0.6849, 0.0446, 0.5054], ["Ti", 0.15, 0.7157, 0.369], ["Ga", 0.5285, 0.0187, 0.5359], ["Ti", 0.9406, 0.8245, 0.0072], ["Ga", 0.585, 0.2959, 0.2236], ["O", 0.7162, 0.5005, 0.392], ["Ga", 0.4778, 0.9124, 0.0232], ["O", 0.1993, 0.0242, 0.4428], ["O", 0.2843, 0.2729, 0.591], ["O", 0.331, 0.5713, 0.1735], ["O", 0.0068, 0.5354, 0.0327], ["O", 0.4913, 0.8837, 0.6125], ["Ti", 0.6194, 0.3587, 0.7547], ["Ga", 0.2195, 0.1846, 0.4667], ["O", 0.0963, 0.2738, 0.3998], ["O", 0.055, 0.5573, 0.7692], ["Ti", 0.1064, 0.5749, 0.9229], ["O", 0.6556, 0.6533, 0.209], ["O", 0.1033, 0.6443, 0.2317]]}, "structure_after_r2scan": {"lattice_angstrom": [[11.299, -0.162, -0.175], [-0.162, 11.283, 0.232], [-0.175, 0.232, 11.364]], "sites_fractional": [["O", 0.4648, 0.986, 0.3932], ["Ti", 0.3113, 0.2074, 0.2022], ["O", 0.5102, 0.2637, 0.815], ["O", 0.0823, 0.9014, 0.0408], ["O", 0.1113, 0.4281, 0.5759], ["Ti", 0.8644, 0.2096, 0.8844], ["Ti", 0.16, 0.8489, 0.8785], ["Ti", 0.511, 0.2352, 0.9878], ["Ti", 0.414, 0.8865, 0.7504], ["O", 0.8229, 0.9056, 0.9284], ["Ga", 0.2434, 0.7203, 0.6041], ["O", 0.2, 0.4375, 0.9595], ["O", 0.8713, 0.897, 0.1694], ["O", 0.5694, 0.5173, 0.7694], ["O", 0.3546, 0.0357, 0.742], ["O", 0.662, 0.701, 0.9298], ["Ga", 0.7656, 0.009, 0.1044], ["O", 0.1864, 0.1681, 0.0676], ["O", 0.3373, 0.2148, 0.3708], ["O", 0.2769, 0.7915, 0.4528], ["Ga", 0.2025, 0.0077, 0.0724], ["Ga", 0.4755, 0.2738, 0.46], ["Ga", 0.3068, 0.7248, 0.0998], ["O", 0.6238, 0.2661, 0.3819], ["O", 0.6415, 0.3536, 0.6009], ["O", 0.1082, 0.9921, 0.8219], ["O", 0.7477, 0.7925, 0.4171], ["Ga", 0.3298, 0.4485, 0.0687], ["O", 0.0447, 0.827, 0.3712], ["O", 0.4528, 0.7105, 0.7709], ["Ti", 0.3967, 0.5214, 0.3167], ["Ga", 0.7038, 0.7401, 0.0844], ["O", 0.2709, 0.2338, 0.8321], ["O", 0.223, 0.5278, 0.3809], ["O", 0.0118, 0.2661, 0.892], ["Ti", 0.7811, 0.1019, 0.3987], ["O", 0.4504, 0.7438, 0.0207], ["Ga", 0.496, 0.6105, 0.6517], ["O", 0.9781, 0.4448, 0.2623], ["O", 0.9868, 0.9253, 0.6116], ["Ga", 0.5403, 0.0275, 0.2512], ["O", 0.4149, 0.4242, 0.4669], ["O", 0.2117, 0.6891, 0.968], ["O", 0.3352, 0.5831, 0.6136], ["Ti", 0.8821, 0.8261, 0.3183], ["Ga", 0.2694, 0.4434, 0.5435], ["Ga", 0.9996, 0.3015, 0.5266], ["Ga", 0.1658, 0.2747, 0.9394], ["O", 0.4515, 0.5045, 0.9735], ["O", 0.6187, 0.6569, 0.5584], ["O", 0.8606, 0.6954, 0.0674], ["Ti", 0.0008, 0.5496, 0.6179], ["O", 0.5388, 0.9134, 0.8593], ["Ga", 0.0492, 0.9599, 0.4682], ["Ti", 0.37, 0.1943, 0.7265], ["O", 0.7009, 0.0646, 0.2491], ["O", 0.2579, 0.0381, 0.2276], ["O", 0.4445, 0.9113, 0.1929], ["O", 0.8704, 0.1047, 0.7652], ["O", 0.0623, 0.1621, 0.599], ["O", 0.4871, 0.4266, 0.2404], ["O", 0.247, 0.8109, 0.7355], ["O", 0.299, 0.9144, 0.9835], ["Ti", 0.5067, 0.6372, 0.9113], ["Ga", 0.6881, 0.8519, 0.8497], ["O", 0.8495, 0.2431, 0.4482], ["O", 0.7267, 0.8409, 0.6998], ["O", 0.4824, 0.1612, 0.5825], ["O", 0.2601, 0.7934, 0.2397], ["O", 0.3777, 0.2905, 0.0565], ["Ti", 0.7534, 0.7491, 0.5833], ["O", 0.631, 0.3, 0.0746], ["Ga", 0.1284, 0.4055, 0.302], ["Ti", 0.649, 0.6433, 0.3664], ["O", 0.7599, 0.3281, 0.8361], ["O", 0.8192, 0.1333, 0.0187], ["Ti", 0.9583, 0.5819, 0.1797], ["O", 0.1056, 0.6599, 0.5314], ["O", 0.9066, 0.0042, 0.3879], ["O", 0.2388, 0.3576, 0.2013], ["O", 0.0199, 0.76, 0.88], ["Ti", 0.0044, 0.0487, 0.7063], ["O", 0.4822, 0.6429, 0.3665], ["O", 0.8835, 0.6738, 0.2928], ["Ga", 0.7511, 0.3725, 0.484], ["O", 0.6469, 0.8953, 0.0774], ["Ti", 0.3224, 0.9176, 0.3291], ["O", 0.4765, 0.1724, 0.2129], ["O", 0.8737, 0.653, 0.6095], ["O", 0.8948, 0.4192, 0.5704], ["O", 0.5038, 0.0814, 0.0066], ["O", 0.6916, 0.035, 0.5056], ["Ti", 0.1571, 0.7008, 0.3631], ["Ga", 0.5352, 0.0202, 0.5385], ["Ti", 0.9384, 0.8261, 0.0023], ["Ga", 0.5856, 0.3047, 0.2253], ["O", 0.7116, 0.5034, 0.393], ["Ga", 0.4799, 0.9153, 0.0235], ["O", 0.2006, 0.0173, 0.4526], ["O", 0.2889, 0.2729, 0.5962], ["O", 0.3245, 0.5755, 0.1679], ["O", 0.9965, 0.5338, 0.0271], ["O", 0.4829, 0.8864, 0.6155], ["Ti", 0.6298, 0.3693, 0.7536], ["Ga", 0.2144, 0.178, 0.4788], ["O", 0.1017, 0.2748, 0.4006], ["O", 0.0548, 0.553, 0.7672], ["Ti", 0.1018, 0.57, 0.9224], ["O", 0.6506, 0.6648, 0.2115], ["O", 0.0962, 0.6534, 0.2184]]}, "run_times": ["r²SCAN and HSE06 on the channel's crystal in our DFT code (4 atoms): 11 s on 16 vCPUs (Intel Xeon).", "melt, quench and vibrations of the glass with PET-MAD, 6 runs (110 atoms): 2,395 to 4,242 s each on 4 vCPUs (AMD EPYC).", "r²SCAN relaxation of the glass in our DFT code, 6 runs (110 atoms): 220 to 949 s each on 16 vCPUs (AMD EPYC, Intel Xeon).", "levels of the glass in our DFT code, once with HSE06 and twice with dielectric-dependent PBE0, 6 runs (110 atoms): 337 to 811 s each on 16 vCPUs (AMD EPYC, Intel Xeon).", "melt and quench of the insulator on the channel with PET-MAD, 10 runs (298 atoms): 1,313 to 3,995 s each on 16 vCPUs (AMD EPYC).", "r²SCAN relaxation of the stack in our DFT code, 10 runs (388 atoms): 350 to 1,284 s each on 16 vCPUs (AMD EPYC, Intel Xeon)."]}